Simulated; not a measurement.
{"formula": "Sr2ZnTeS5", "space_group": "Cmc2_1", "property": "large polarons", "method": {"name": "r²SCAN, by Fröhlich's model and Feynman's solution of it, from the band masses, the Born charges and the vibrations at Γ", "program": "dft", "known_error": "In our tests on six simple semiconductors and halides, the electrons' coupling lay within 20% of the value that follows from measurements in five (listed by Devreese, arXiv:cond-mat/0004497) and was half of it in CuCl (whose measured phonon we took from memory), and holes, edges of d or f bands and compounds of Pb, Bi or Po weren't tested."}, "notes": ["Spin–orbit coupling is left out. Where an edge is made of the levels of Te, other than s levels, it can change that carrier's mass severalfold, and the other values change with the mass.", "Masses are in electron masses, at the polar phonons' energy from each band edge, and α is the Fröhlich coupling. The model leaves out short-range forces, which can trap a carrier whatever its α.", "Here k is in the reciprocal vectors of the cell that is given."], "caution": "Some of these results are doubtful; see the notes after them.", "structure": {"cell": {"a": 3.979, "b": 17.471, "c": 12.392}, "sites": [["Sr", "4a", 0, 0.097, 0], ["Sr", "4a", 0, 0.1228, 0.3706], ["Zn", "4a", 0, 0.4418, 0.227], ["Te", "4a", 0, 0.2192, 0.6524], ["S", "4a", 0, 0.056, 0.6275], ["S", "4a", 0, 0.2717, 1.0027], ["S", "4a", 0, 0.3004, 0.2953], ["S", "4a", 0, 0.3601, 0.6782], ["S", "4a", 0, 0.499, 0.3913]], "relaxed_in": "r²SCAN", "starting_structure": "a calculated one from the Alexandria database"}, "values": {"electron_frohlich_coupling": null, "electron_polaron_binding_meV": null, "electron_polaron_mass_m_e": null, "hole_frohlich_coupling": null, "hole_polaron_binding_meV": null, "hole_polaron_mass_m_e": null, "mean_longitudinal_polar_phonon_meV": null}, "ground_state": {"method": "r²SCAN", "program": "dft", "energy_above_hull_meV_per_atom": 52, "magnetic_order": "none"}, "notes_on_the_results": {"notes": ["A vibration at Γ is imaginary, at 137i cm⁻¹, so the crystal would distort. That vibration's kinetic energy is 65% S and 34% Te.", "ε∞ is 7.97. What follows is for the undistorted crystal, and leaves out any vibration that stays imaginary with the long wave's own field. By the others, 1/ε∞ − 1/ε₀, as a mean over directions, is 0.208, which is over 1/ε∞, as it can be only in an unstable crystal. The longitudinal polar modes that screen most lie between 1 and 38 meV. One mean stands for them only roughly. Of all this, only ε∞ counts as a value.", "Electrons, at the zone-boundary point k = (0, 1, 0): the conductivity mass is 0.36, and α uses ⟨√m⟩² = 0.56. Summed over the polar modes, α is 5.41, and with a mean phonon of 11 meV the length √(ħ/2mω) is 24.9 Å. The polaron is bound by 64.6 meV, and its mass is 62. With the band's anisotropy, the coupling is taken to add to the polaron's mass as α = 10.87 would in a round band. By direction and band, the masses run from about 0.15 to 7.6 or more, so one mass stands for them only roughly. The polaron's mass is unsure, since at so strong a coupling it rises steeply with any error in α, and the carrier may trap itself. None of these numbers for the electrons counts as a value, since the crystal would distort.", "Holes, at a point near k = (0.28, 1, 0): the conductivity mass is 0.43, and α uses ⟨√m⟩² = 0.44. Summed over the polar modes, α is 6.11, and with a mean phonon of 9 meV the length √(ħ/2mω) is 30.5 Å. The polaron is bound by 64.1 meV, and its mass is 7.1. With the band's anisotropy, the coupling is taken to add to the polaron's mass as α = 7.18 would in a round band. The polaron's binding and mass are unsure, since so strongly coupled a carrier may well trap itself and hop, which a large polaron's model doesn't describe. None of these numbers for the holes counts as a value, since the crystal would distort.", "With so narrow a calculated gap, ε∞ and a light band's mass can be far off, and the polarons' values with them.", "The remaining notes are on the crystal's structure and ground state.", "Without spin–orbit coupling, a narrow gap in r²SCAN of a compound of Sb, Te, Hg or Tl can be too wide as well as too narrow."]}, "run_times": {"this_property": ["r²SCAN DFPT Γ-point phonons, permittivity and Born charges with their ground state (18 atoms, 81 k-points, 300-point k-mesh for the density and further k-points of its own for the field's response): 7.5 min on 16 vCPUs (Intel Xeon).", "r²SCAN single point with band energies, 2 runs (18 atoms, 81 k-points): 23 s (bands at 56 k-points) and 51 s (bands at 197 k-points) on 16 vCPUs (Intel Xeon).", "r²SCAN single point with band energies, 5 runs (18 atoms, 81 k-points): from 52 s (bands at 7 k-points) to 73 s (bands at 10 k-points) on 4 vCPUs (Intel Xeon), summing to 5.2 min.", "Together these used 2.7 vCPU-hours."]}}